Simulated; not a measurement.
{"formula": "RbIn2AcBr6", "space_group": "R3", "property": "band gap", "method": {"name": "HSE06, without phonons or spin–orbit coupling, but for the values that name the coupling", "program": "dft", "known_error": "In our tests on 31 oxides and halides of Zn, Cd, Ga, In, Ge, Sn or Sb, HSE06's gap was nearly always narrower than the measured one, by 0.55 eV on average."}, "notes": ["HSE06's band edges were sought on its k-mesh, at points where the ground state's bands lie at or near their edges, and where its own levels pointed to a narrower gap. So a place that symmetry doesn't fix is usually taken from those bands, and is only rough.", "The change that spin–orbit coupling makes to the gap is from HSE06 made self-consistent with it.", "Coordinates of k are in the reciprocal axes of the conventional cell."], "caution": "The crystal's structure or ground state is in some doubt; see the notes after the results.", "structure": {"cell": {"a": 8.52, "c": 18.429}, "sites": [["Rb", "3a", 0, 0, 0], ["In", "3a", 0, 0, 0.2426], ["In", "3a", 0, 0, 0.762], ["Ac", "3a", 0, 0, 0.5309], ["Br", "9b", 0.0481, 0.3143, 0.13], ["Br", "9b", 0.08, 0.6842, 0.3103]], "relaxed_in": "r²SCAN+rVV10", "starting_structure": "a calculated one from the Alexandria database"}, "values": {"band_gap_eV": 3.91, "gap_type": "indirect", "valence_top_at": "Γ", "conduction_bottom_at": "near k = (0.18, 0.35, 0.89)", "least_direct_gap_eV": 4.1, "least_direct_gap_at": "near k = (0.14, 0.33, 0.99)", "band_gap_with_spin_orbit_eV": 3.84, "least_direct_gap_with_spin_orbit_eV": 4.0}, "ground_state": {"method": "r²SCAN+rVV10", "program": "dft", "energy_above_hull_meV_per_atom": 102, "band_gap_eV": 3.45, "band_gap_with_spin_orbit_eV": 3.37, "magnetic_order": "none"}, "notes_on_the_results": {"notes": ["The remaining notes are on the crystal's structure and ground state.", "The crystal's relaxation moved far from the starting structure."]}, "run_times": {"this_property": ["HSE06 single point with band energies, 2 runs (10 atoms, 16 k-points): 38 s (bands at 3 k-points) and 45 s (bands at 4 k-points) on 16 vCPUs (Intel Xeon).", "HSE06+SOC single point with band energies (10 atoms, 16 k-points, bands at 3 k-points): 7.2 min on 32 vCPUs (Intel Xeon).", "Together these used 4.2 vCPU-hours."]}}